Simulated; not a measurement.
{"formula": "PdS2Cl6", "space_group": "P-1", "property": "electric field gradients and quadrupole couplings", "method": {"name": "r²SCAN+rVV10", "program": "dft", "known_error": "In our tests on 74 crystals, 83 quadrupole couplings of various elements lay typically 10% from the measured ones, and within 25% four times in five, though small ones can be far off."}, "notes": ["The gradients are for atoms at rest. Vzz is the tensor's principal value of largest size. A coupling is the size of eQVzz/h, for the isotope's tabulated quadrupole moment Q (Stone, IAEA, INDC(NDS)-0833, 2021). A site's number counts its element's sites in the structure's order."], "caution": "The crystal's structure or ground state is in some doubt; see the notes after the results.", "values": {"sites": {"Pd": {"Vzz_1e21_V_per_m2": null}, "S": {"Vzz_1e21_V_per_m2": -29.7, "asymmetry": 0.39, "isotope": "33S", "quadrupole_coupling_size_MHz": 49.8, "highest_NQR_line_MHz": 25.5}, "Cl1": {"Vzz_1e21_V_per_m2": 39.8, "asymmetry": 0.09, "Vzz_axis": "towards a neighbouring S", "isotope": "35Cl", "quadrupole_coupling_size_MHz": 78.7, "highest_NQR_line_MHz": 39.4}, "Cl2": {"Vzz_1e21_V_per_m2": 39.8, "asymmetry": 0.1, "Vzz_axis": "towards a neighbouring S", "isotope": "35Cl", "quadrupole_coupling_size_MHz": 78.6, "highest_NQR_line_MHz": 39.4}, "Cl3": {"Vzz_1e21_V_per_m2": 17.5, "asymmetry": 0.26, "Vzz_axis": "towards a neighbouring Pd", "isotope": "35Cl", "quadrupole_coupling_size_MHz": 34.6, "highest_NQR_line_MHz": 17.5}}}, "structure": {"cell": {"a": 4.2, "b": 6.851, "c": 8.141, "alpha": 104.19, "beta": 98.56, "gamma": 92.92}, "sites": [["Pd", "1a", 0, 0, 0], ["S", "2i", 0.3184, 0.2354, 0.2194], ["Cl", "2i", 0.0907, 0.4904, 0.2154], ["Cl", "2i", 0.2529, 0.1934, 0.45], ["Cl", "2i", 0.3058, 0.1473, 0.8395]], "relaxed_in": "r²SCAN+rVV10", "starting_structure": "a measured one from the Crystallography Open Database"}, "ground_state": {"method": "r²SCAN+rVV10", "program": "dft", "energy_above_hull_meV_per_atom": 4, "magnetic_order": "none"}, "notes_on_the_results": {"notes": ["In 10²¹ V/m², Vzz comes out as −13.3 (asymmetry 0.56) at Pd. That isn't given as a value, since it's what is left of large parts that cancel, on which our codes have disagreed.", "By Löwdin's projections, Cl1's p orbital along the axis of Vzz holds 1.24 electrons, and the two across it 1.94 each on average; Cl2's p orbital along the axis of Vzz holds 1.24 electrons, and the two across it 1.93 each on average; Cl3's p orbital along the axis of Vzz holds 1.64 electrons, and the two across it 1.92 each on average. These counts move charge from anions to cations, so they compare only between sites with like neighbours, and to about 0.03 electron. In our tests such counts followed large changes of a gradient, but not always those of about 10%.", "The remaining notes are on the crystal's structure and ground state.", "In our tests on crystals of molecules, so narrow a gap in r²SCAN+rVV10 was typically 25 to 40% narrower than HSE06's."]}, "run_times": {"this_property": ["r²SCAN+rVV10 single point with electric field gradients (9 atoms, 180 k-points): 11 s on 16 vCPUs (AMD EPYC).", "r²SCAN+rVV10 single point (9 atoms, 180 k-points): 15 s on 16 vCPUs (AMD EPYC).", "Together these used 6.9 vCPU-minutes."]}}